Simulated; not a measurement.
{"subject": "Segregation of Pt to the coincidence interface of Cu(111) with β-Si3N4(0001)", "series": ["Guests at the coincidence interface of Cu(111) with β-Si3N4(0001), in which the guest changes", "Pt at the interfaces of Cu (fcc), in which the other material or the faces that meet changes"], "method": "Plane-wave PAW r²SCAN, at a cutoff of 570 eV, with no spin–orbit coupling, zero-point energy or entropy. The periodic cell has 116 sites and one guest for every 0.50 nm² of the interface, 7.6 Å from its images. Its size is fixed, and its second interface, whose atoms are held, is 14.0 Å away across the Cu. The learned potential PET-MAD proposed forms at the interface from 20 starts. r²SCAN relaxed 6 of those forms, mostly the likeliest to be lowest. The perfect crystal, in a cell of 108 sites, was searched likewise. The starts had the guest both on sites and in holes, and an atom that it replaces goes to the perfect crystal. A guest beside a vacancy wasn't tried, and a large one may lie lower there. Nor was it tried on the sites of the Si3N4 or inside that, where it may lie lower. Relaxations ran to 0.015 eV/Å, looser than the program's default, on 6 k-points with a Gaussian smearing of 0.25 eV. Each energy is a single point on 42 k-points, at a smearing of 0.15 eV, with a search for lower electronic states, extrapolated to no smearing. In those the program solves a few k-points and interpolates to the rest, which isn't its default, and the search's trials take a coarser mesh. The other cells' meshes are about as dense. The other methods are such single points on r²SCAN's lowest structures, scaled to their own volume of Cu: PBEsol (480 eV, lengths × 0.9964) and RPBE (480 eV, lengths × 1.0269). Neighbours are an element's atoms up to 1.25 times as far as its nearest. A segregation energy is a form's energy less that of the guest's lowest form in the perfect crystal, so a negative one means that the interface binds it. Whether the guest would dissolve or precipitate isn't tested.", "known_errors": "In our tests on 6 cases at interfaces, twice the area moved the lowest segregation energy by 0.04 eV on average (8% of the mean size, and at most 0.11 eV), and the change in the work of separation by 0.07 eV on average (8% of the mean size, and at most 0.18 eV). Harder searches on other potentials found a form over 0.05 eV lower, in the bulk or at the interface, in none of 20 random cases, and on the faces in 4 of 20. None of those tests had a compound wire or SiO2. ", "lab_check": "Too few measurements could be compared to pass or fail our segregation energies at interfaces. Against the only one, a loosely measured enthalpy at Al's interface with Al₂O₃, r²SCAN bound the guest too weakly, by 57% of the measured size.", "clean_interface": {"method": "r²SCAN", "surface_cells_of_wire_and_partner": [9, 1], "angle_between_their_shortest_lattice_vectors_deg": 0.0, "wire_strain_percent": 0, "partner_principal_strains_percent": [-0.3, -0.3], "wire_thickness_A": 14.0, "partner_thickness_A": 11.8, "wire_atoms_in_a_full_layer": 9, "wire_atoms_added_at_the_interface": -3, "wires_outer_layers": [{"atoms": 6, "spacing_from_the_partners_first_layer_A": 1.36}], "pairs_across_the_interface": {"Cu-N": {"shortest_A": 2.0, "within_2.44_A": {"pairs_per_nm2": 12.0, "mean_A": 2.01}}, "Cu-Si": {"shortest_A": 2.43, "within_2.92_A": {"pairs_per_nm2": 12.0, "mean_A": 2.51}}}, "work_of_separation_J_m2": 2.74, "parted_face": "The faces keep the interface's own arrangement or number of atoms, so they aren't both perfect.", "work_of_adhesion_against_a_perfect_face_J_m2": 2.17, "work_of_parting_one_layer_within_the_wire_J_m2": 2.68, "found_by": "learned potentials' searches over translations and the number of the wire's atoms, with the lowest forms relaxed in r²SCAN. The orientation and termination were chosen, and the interface was kept sharp."}, "in_the_perfect_crystal": [{"form": "in place of Cu", "r²SCAN": {"site_without_the_guest": {"neighbours": "12 Cu at a mean 2.53 Å", "Voronoi_volume_A3": 11.4}, "guest_to_neighbours_A": {"Cu": [2.57, 2.57, 2.57, 2.57, 2.57, 2.58, 2.58, 2.58, 2.58, 2.58, 2.58, 2.58]}, "guest_Voronoi_volume_A3": 12.1, "largest_move_of_the_host_A": 0.05, "guest_Bader_charge_e": -0.74}}], "at_the_interface": [{"form": "in place of Cu, 2.7 Å from the plane", "such_places_per_nm2": 6.02, "r²SCAN": {"site_without_the_guest": {"neighbours": "11 Cu at a mean 2.53 Å", "Voronoi_volume_A3": 12.3}, "guest_to_neighbours_A": {"Cu": [2.46, 2.53, 2.53, 2.57, 2.57, 2.6, 2.61, 2.61, 2.62, 2.62, 2.62]}, "guest_Voronoi_volume_A3": 13.0, "largest_move_of_the_host_A": 0.1, "guest_Bader_charge_e": -0.71, "segregation_energy_eV": -0.17}}, {"form": "in place of Cu, 0.7 Å from the plane", "such_places_per_nm2": 6.02, "r²SCAN": {"site_without_the_guest": {"neighbours": "1 N at a mean 2.00 Å, 7 Cu at a mean 2.52 Å and 2 Si at a mean 2.69 Å", "Voronoi_volume_A3": 12.2}, "guest_to_neighbours_A": {"N": [2.17], "Si": [2.35], "Cu": [2.46, 2.53, 2.53, 2.56, 2.59, 2.65, 2.67]}, "guest_Voronoi_volume_A3": 12.9, "largest_move_of_the_host_A": 0.21, "guest_Bader_charge_e": -0.83, "segregation_energy_eV": -0.13}}, {"form": "in place of Cu, 2.7 Å from the plane (the tightest site)", "such_places_per_nm2": 6.02, "r²SCAN": {"site_without_the_guest": {"neighbours": "12 Cu at a mean 2.53 Å", "Voronoi_volume_A3": 11.4}, "guest_to_neighbours_A": {"Cu": [2.54, 2.54, 2.54, 2.56, 2.58, 2.58, 2.58, 2.58, 2.59, 2.59, 2.59, 2.6]}, "guest_Voronoi_volume_A3": 12.0, "largest_move_of_the_host_A": 0.08, "guest_Bader_charge_e": -0.78, "segregation_energy_eV": -0.1}}, {"form": "in place of Cu, 2.8 Å from the plane (the roomiest site)", "such_places_per_nm2": 6.02, "r²SCAN": {"site_without_the_guest": {"neighbours": "10 Cu at a mean 2.51 Å", "Voronoi_volume_A3": 13.0}, "guest_to_neighbours_A": {"Cu": [2.53, 2.54, 2.54, 2.54, 2.56, 2.56, 2.57, 2.57, 2.57, 2.6]}, "guest_Voronoi_volume_A3": 13.7, "largest_move_of_the_host_A": 0.07, "guest_Bader_charge_e": -0.69, "segregation_energy_eV": 0.07}}, {"form": "in place of Cu, 0.7 Å from the plane", "such_places_per_nm2": 6.02, "r²SCAN": {"site_without_the_guest": {"neighbours": "1 N at a mean 2.01 Å, 7 Cu at a mean 2.57 Å and 3 Si at a mean 2.94 Å", "Voronoi_volume_A3": 12.8}, "guest_to_neighbours_A": {"N": [2.17], "Si": [2.42], "Cu": [2.49, 2.51, 2.55, 2.64, 2.69, 2.69, 2.82]}, "guest_Voronoi_volume_A3": 13.5, "largest_move_of_the_host_A": 0.26, "guest_Bader_charge_e": -0.61, "segregation_energy_eV": 0.11}}, {"form": "interstitial, 1.2 Å from the plane", "such_places_per_nm2": 6.02, "r²SCAN": {"nearest_site_of_the_clean_cell_A": 1.8, "guest_to_neighbours_A": {"N": [2.2], "Si": [2.27], "Cu": [2.34, 2.43, 2.55, 2.58, 2.71, 2.73, 2.77]}, "guest_Voronoi_volume_A3": 13.1, "largest_move_of_the_host_A": 0.54, "guest_Bader_charge_e": -0.79, "segregation_energy_eV": 1.22}}], "lowest_form": {"segregation_energy_eV": {"r²SCAN": -0.17, "PBEsol": -0.14, "RPBE": -0.16}, "agreement": "The methods agree on the sign. In r²SCAN, PBEsol and RPBE the interface binds the guest. They span 0.03 eV, or 18% of the largest."}, "cohesion": {"method": "The cell is parted between its two materials by 13 Å of vacuum, with a dipole correction, and relaxed. The change in the work of separation is the guest's energy on the faces less that in its lowest form at the interface (Rice and Wang's measure), so a positive one strengthens it and a negative one embrittles it. This is ideal brittle parting, with no plasticity, and it matters only as far as the guest gathers there. r²SCAN relaxed 5 of the potential's forms on the faces. Some places that would also draw an added Cu atom out of the perfect crystal aren't counted for an added guest. The two materials stay joined at the cell's second interface.", "lab_check": "This sort missed its lab check, of the sign of a guest's effect on adhesion. With the guest in the lowest form that counted on either face, r²SCAN (in some cases r²SCAN+rVV10) had the right sign in 12 of 13 cases where it lowers a measured adhesion, and in 6 of 11 where it raises one (3 of 11 before we found values on oxides' faces unsound, and stopped counting them). With the guest kept on the wire's face those were 9 of 13 and 9 of 11. Most of the measurements are loose, and a bare face can be far more reactive than a real one.", "doubts": ["Some of these results are doubtful; see the notes after them."], "with_the_guest_on_the_face_of_the_wire": {"form": "in place of Cu, 1.9 Å beneath the outermost plane of the face of Cu", "r²SCAN": {"site_without_the_guest": {"neighbours": "10 Cu at a mean 2.51 Å", "Voronoi_volume_A3": 14.2}, "guest_to_neighbours_A": {"Cu": [2.51, 2.52, 2.53, 2.54, 2.55, 2.59, 2.59, 2.61, 2.61, 2.62]}, "guest_Voronoi_volume_A3": 15.4, "largest_move_of_the_host_A": 0.09, "guest_Bader_charge_e": -0.7, "change_in_work_function_eV": 0.07, "segregation_energy_eV": -0.03}, "change_in_work_of_separation_eV_per_guest": {"r²SCAN": 0.14, "PBEsol": 0.14, "RPBE": 0.17}, "at_this_coverage": {"r²SCAN": {"J_m2": 0.05, "percent_of_the_clean_work": 1.6}}, "agreement": "The methods agree on the sign. In r²SCAN, PBEsol and RPBE it raises the work of separation of the interface. They span 0.03 eV, or 18% of the largest."}, "with_the_guest_on_the_face_of_the_other_material": {"form": "added, 0.2 Å beyond the outermost plane of the face of Si3N4", "r²SCAN": {"guest_to_neighbours_A": {"N": [2.14, 2.29, 2.4], "Si": [2.44, 2.44, 3.03]}, "largest_move_of_the_host_A": 0.35, "guest_Bader_charge_e": -0.04, "change_in_work_function_eV": -0.01, "segregation_energy_eV": 1.05}, "change_in_work_of_separation_eV_per_guest": {"r²SCAN": 1.22, "PBEsol": 0.97, "RPBE": 1.41}, "at_this_coverage": {"r²SCAN": {"J_m2": 0.39, "percent_of_the_clean_work": 14.3}}, "agreement": "The methods agree on the sign. In r²SCAN, PBEsol and RPBE it raises the work of this parting, which isn't the easiest. They span 0.44 eV, or 31% of the largest."}, "notes_on_the_results": {"doubts": ["The clean Cu parts more easily within itself, so this isn't where the joint would break, and its own atoms may also gain by staying on the other face.", "So its faces are metastable, and the value of a guest that disturbs them is unsure by up to about 0.7 eV.", "The bare Si3N4 is rough and soft. "]}}, "structure": {"about": "The lowest form at the interface, relaxed in r²SCAN, in Å, from the guest outwards. The interface is normal to z.", "cell": [[7.585, 0.0, 0.0], [-3.792, 6.569, 0.0], [0.0, 0.0, 25.863]], "atoms": "Pt 0.00 0.00 0.00; Cu 0.01 1.41 2.02; Cu -1.27 -2.19 -0.11; Cu -2.53 0.03 -0.12; Cu -1.25 2.25 -0.06; Cu 1.34 -2.19 -0.07; Cu 1.55 -0.70 1.98; Cu 0.05 -1.45 -2.17; Cu 1.30 0.76 -2.13; Cu 2.62 0.05 -0.06; Cu 1.31 2.27 -0.04; Cu -1.23 0.77 -2.18; Cu -0.01 -2.81 1.96; Cu -2.45 1.41 1.97; Si -1.08 -0.32 3.34; Cu -2.49 -1.43 -2.15; Cu 2.54 1.65 1.96; Cu 0.04 2.95 -2.14; Cu 2.57 -1.42 -2.16; N 0.27 -1.40 3.37; N -2.44 -1.41 3.21; Cu -3.74 2.25 -0.08; Cu 2.69 -2.84 1.98; Cu 3.83 -2.14 -0.12; N 0.01 2.81 3.39; Cu -3.76 0.77 -2.15; Cu -2.48 2.95 -2.18; Cu -1.22 -0.70 -4.22; Cu 0.06 1.49 -4.20; Cu 1.32 -0.69 -4.21; Si 3.51 -0.79 3.33; N -1.04 0.58 4.84; Cu -2.48 1.48 -4.23; Cu 0.04 -2.89 -4.23; Cu 2.57 1.49 -4.20; N -3.80 0.93 3.37; Si 1.13 -1.89 4.79; Si -0.84 2.30 4.80; N 2.72 -1.20 4.84; Cu 2.59 -2.88 -4.22; Cu 3.85 -0.70 -4.21; N -2.44 2.96 4.71; Cu -5.02 2.94 -2.16; Cu 0.06 0.03 -6.26; Si -1.05 -0.39 6.28; Si -3.81 1.91 4.79; N 0.35 -1.41 6.27; Cu -1.19 2.22 -6.27; Cu 1.32 -2.15 -6.27; Cu -2.46 0.01 -6.31; Cu 2.60 0.03 -6.26; Cu 1.33 2.23 -6.26; Cu -1.22 -2.15 -6.31; N -0.03 2.74 6.28; N -2.44 -1.42 6.24; Si 5.43 -3.14 3.34; Cu 5.11 -2.88 -4.21; Si 3.56 -0.73 6.28; N -3.84 0.99 6.27; Cu -3.74 2.21 -6.28; N -5.20 2.95 4.84; Cu 3.87 -2.14 -6.30; N -1.03 0.55 7.73; Si 1.15 -1.89 7.72; Si -0.85 2.28 7.72; N 2.73 -1.18 7.73; Cu 1.34 0.76 -8.28; Cu 0.04 -1.40 -8.32; Cu -1.20 0.75 -8.33; N -2.44 2.96 7.71; Si 5.35 -3.13 6.28; Cu 0.12 2.97 -8.31; Si -3.83 1.93 7.72; Cu 2.62 -1.43 -8.33; Cu -2.45 -1.43 -8.61; Cu -3.72 0.72 -8.32; Cu -2.45 2.95 -8.30; Si -1.06 -0.39 9.19; N 0.35 -1.40 9.18; N -0.03 2.73 9.18; N -2.44 -1.42 9.19; N -5.23 2.95 7.73; Si 3.56 -0.74 9.19; N -3.85 0.99 9.18; Cu -4.98 2.97 -8.34; Cu 1.30 -0.67 -10.29; Cu 0.13 1.53 -10.29; Cu 0.08 -2.76 -10.31; N -1.04 0.55 10.64; Cu -2.54 1.44 -10.31; Cu 2.62 1.44 -10.29; Cu -1.15 -0.60 -10.67; Si 1.16 -1.89 10.63; Si -0.86 2.27 10.63; N 2.74 -1.19 10.64; Cu 2.72 -2.94 -10.31; Si 5.34 -3.13 9.19; N -2.44 2.96 10.65; Cu 3.78 -0.71 -10.67; Si -3.83 1.93 10.63; N 0.33 -1.41 12.07; Si -1.06 -0.38 12.12; N -5.23 2.95 10.64; Cu 5.21 -2.95 -10.67; N -1.04 0.56 -12.31; N -0.02 2.74 12.07; N -2.44 -1.42 12.16; Si 1.16 -1.86 -12.35; Si -0.83 2.25 -12.35; Si 3.56 -0.75 12.12; N 2.73 -1.20 -12.31; N -3.84 0.97 12.07; N -2.44 2.96 -12.35; Si -3.86 1.91 -12.35; Si 5.35 -3.13 12.12; N -5.22 2.94 -12.31"}, "run_times": ["relaxations with the learned potential PET-MAD, which propose the guest's sites, 3 runs (108 to 116 atoms): 119 to 193 s each on 16 vCPUs (AMD EPYC).", "r²SCAN relaxation, 20 runs (108 to 117 atoms): 110 to 1,784 s each on 8 vCPUs (AMD EPYC, AMD EPYC 9755, Intel Xeon).", "r²SCAN single point, with a search for lower electronic states, in the DFT code, 7 runs (108 to 117 atoms): 41 to 61 s each on one H100.", "PBEsol stresses of the perfect crystal, for its lattice, in the DFT code (1 atoms): 4 s on 16 vCPUs (AMD EPYC).", "PBEsol single point, with a search for lower electronic states, in the DFT code, 8 runs (108 to 117 atoms): 19 to 36 s each on one H100.", "RPBE stresses of the perfect crystal, for its lattice, in the DFT code (1 atoms): 5 s on 16 vCPUs (AMD EPYC).", "RPBE single point, with a search for lower electronic states, in the DFT code, 8 runs (108 to 117 atoms): 19 to 29 s each on one H100.", "r²SCAN single point, with a search for lower electronic states, in the DFT code, 7 runs (116 to 117 atoms): 534 to 4,378 s each on 16 vCPUs (AMD EPYC, Intel Xeon)."]}